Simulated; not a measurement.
{"formula": "C16H20Gd2O20S2", "space_group": "P-1", "property": "band gap", "method": {"name": "HSE06, without phonons or spin–orbit coupling", "program": "dft"}, "notes": ["The least direct gap is taken within one spin.", "HSE06 with spin–orbit coupling isn't set up here for magnets.", "Coordinates of k are in the reciprocal axes of the conventional cell.", "The remaining notes are on the crystal's structure and ground state.", "r²SCAN+rVV10 can choose the wrong magnetic order, or give one to a crystal that really has none."], "caution": "The crystal's structure or ground state is in some doubt; see the notes after the results.", "values": {"band_gap_eV": 4.74, "gap_type": "indirect, but nearly direct", "valence_top_at": "zone-boundary point k = (0, 0, 0.5)", "conduction_bottom_at": "zone-boundary point k = (0, 0.5, 0.5)", "least_direct_gap_eV": 4.76, "least_direct_gap_at": "zone-boundary point k = (0, 0.5, 0.5)", "band_gap_with_spin_orbit_eV": null}, "structure": {"cell": {"a": 7.654, "b": 8.547, "c": 10.277, "alpha": 71.01, "beta": 87.17, "gamma": 68.71}, "sites": [["Gd", "2i", 0.1697, 0.2243, 0.1084], ["H", "2i", 0.2212, 0.2408, 0.6343], ["H", "2i", 0.2581, 0.8314, 0.4022], ["H", "2i", 0.2687, 0.3361, 0.3848], ["H", "2i", 0.2871, 0.6328, 0.2696], ["H", "2i", 0.2561, 0.5518, 0.0697], ["H", "2i", 0.3003, 0.0399, 0.4262], ["H", "2i", 0.4495, 0.3885, 0.1329], ["H", "2i", 0.4319, 0.8799, 0.9722], ["H", "2i", 0.425, 0.0525, 0.8605], ["H", "2i", 0.4685, 0.0769, 0.344], ["C", "2i", 0.0883, 0.9158, 0.0324], ["C", "2i", 0.1765, 0.417, 0.8079], ["C", "2i", 0.2081, 0.4841, 0.6593], ["C", "2i", 0.2171, 0.6524, 0.5924], ["C", "2i", 0.2292, 0.3706, 0.5832], ["C", "2i", 0.2463, 0.7041, 0.4529], ["C", "2i", 0.2552, 0.424, 0.4433], ["C", "2i", 0.2641, 0.5905, 0.3782], ["O", "2i", 0.0212, 0.8803, 0.7153], ["O", "2i", 0.0578, 0.5148, 0.8657], ["O", "2i", 0.0877, 0.7738, 0.0223], ["O", "2i", 0.2177, 0.935, 0.0887], ["O", "2i", 0.2674, 0.2555, 0.8752], ["O", "2i", 0.2936, 0.9233, 0.6023], ["O", "2i", 0.3173, 0.4224, 0.102], ["O", "2i", 0.3394, 0.0847, 0.3338], ["O", "2i", 0.3339, 0.6739, 0.8144], ["O", "2i", 0.5101, 0.0768, 0.111], ["S", "2i", 0.2175, 0.7924, 0.6879]], "relaxed_in": "r²SCAN+rVV10", "starting_structure": "a measured one from the Crystallography Open Database"}, "ground_state": {"method": "r²SCAN+rVV10", "program": "dft", "energy_above_hull_meV_per_atom": 116, "band_gap_eV": 3.78, "magnetic_order": "ferromagnetic", "kind_of_order_is_decided_in_this_method": false}, "notes_on_the_results": {"notes": ["Both edges belong to the majority spin.", "The remaining notes are on the crystal's structure and ground state.", "Its volume ends 5% smaller than in the measured structure from which it began. The calculation leaves out thermal and zero-point expansion.", "The magnetic order is undecided, since the lowest states are too close to rank with confidence."], "on_the_method": {"known_error": "In our tests on crystals other than halides to which it gave 4 to 6 eV, HSE06 missed 14 measured band gaps by 0.4 eV on average, nearly always too narrow, and 28 edges of absorption by as much, either way."}}, "run_times": {"this_property": ["HSE06 single point with band energies (60 atoms, 12 k-points, bands at 8 k-points, spin-polarised): 2.6 min on 16 vCPUs (AMD EPYC)."]}}